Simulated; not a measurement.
{"formula": "C11H10N2O4", "space_group": "P-1", "property": "electric field gradients and quadrupole couplings", "method": {"name": "r²SCAN+rVV10", "program": "dft", "known_error": "In our tests on 74 crystals, 83 quadrupole couplings of various elements lay typically 10% from the measured ones, and within 25% four times in five, though small ones can be far off."}, "notes": ["The gradients are for atoms at rest. Vzz is the tensor's principal value of largest size. A coupling is the size of eQVzz/h, for the isotope's tabulated quadrupole moment Q (Stone, IAEA, INDC(NDS)-0833, 2021). A site's number counts its element's sites in the structure's order.", "Our tests had no ²H, and no ¹⁴N in a molecule. Where water or a CH₃, NH₃ or NH₄ group turns, a measured coupling is an average, and can be far smaller.", "The remaining notes are on the crystal's structure and ground state.", "In a crystal of molecules, the gap in r²SCAN+rVV10 was typically 35 to 45% narrower than by G₀W₀ in our tests."], "caution": "Some of these results are doubtful; see the notes after them.", "values": {"sites": {"C1": {"Vzz_1e21_V_per_m2": -2.5, "asymmetry": 0.3}, "C2": {"Vzz_1e21_V_per_m2": -2.82, "asymmetry": 0.16}, "C3": {"Vzz_1e21_V_per_m2": -1.66, "asymmetry": 0.1}, "C4": {"Vzz_1e21_V_per_m2": 2.86, "asymmetry": 0.19}, "C5": {"Vzz_1e21_V_per_m2": 2.86, "asymmetry": 0.17}, "C6": {"Vzz_1e21_V_per_m2": -2.0, "asymmetry": 0.85}, "C7": {"Vzz_1e21_V_per_m2": 3.67, "asymmetry": 0.25}, "C8": {"Vzz_1e21_V_per_m2": 2.99, "asymmetry": 0.09}, "C9": {"Vzz_1e21_V_per_m2": 3.17, "asymmetry": 0.08}, "C10": {"Vzz_1e21_V_per_m2": 3.7, "asymmetry": 0.76}, "C11": {"Vzz_1e21_V_per_m2": 3.09, "asymmetry": 0.23}, "H1": {"Vzz_1e21_V_per_m2": 2.98, "asymmetry": 0.09, "isotope": "2H", "quadrupole_coupling_size_MHz": 0.206, "highest_NQR_line_MHz": 0.159}, "H2": {"Vzz_1e21_V_per_m2": 2.55, "asymmetry": 0.17, "isotope": "2H", "quadrupole_coupling_size_MHz": 0.176, "highest_NQR_line_MHz": 0.139}, "H3": {"Vzz_1e21_V_per_m2": 2.84, "asymmetry": 0.08, "isotope": "2H", "quadrupole_coupling_size_MHz": 0.196, "highest_NQR_line_MHz": 0.151}, "H4": {"Vzz_1e21_V_per_m2": 1.84, "asymmetry": 0.13, "isotope": "2H", "quadrupole_coupling_size_MHz": 0.127, "highest_NQR_line_MHz": 0.1}, "H5": {"Vzz_1e21_V_per_m2": 2.92, "asymmetry": 0.07, "isotope": "2H", "quadrupole_coupling_size_MHz": 0.202, "highest_NQR_line_MHz": 0.155}, "H6": {"Vzz_1e21_V_per_m2": 2.95, "asymmetry": 0.06, "isotope": "2H", "quadrupole_coupling_size_MHz": 0.204, "highest_NQR_line_MHz": 0.156}, "H7": {"Vzz_1e21_V_per_m2": 2.81, "asymmetry": 0.06, "isotope": "2H", "quadrupole_coupling_size_MHz": 0.194, "highest_NQR_line_MHz": 0.149}, "H8": {"Vzz_1e21_V_per_m2": 2.87, "asymmetry": 0.07, "isotope": "2H", "quadrupole_coupling_size_MHz": 0.198, "highest_NQR_line_MHz": 0.152}, "H9": {"Vzz_1e21_V_per_m2": 2.35, "asymmetry": 0.19, "isotope": "2H", "quadrupole_coupling_size_MHz": 0.163, "highest_NQR_line_MHz": 0.13}, "H10": {"Vzz_1e21_V_per_m2": 2.74, "asymmetry": 0.09, "isotope": "2H", "quadrupole_coupling_size_MHz": 0.189, "highest_NQR_line_MHz": 0.146}, "O1": {"Vzz_1e21_V_per_m2": -10.4, "asymmetry": 0.86, "isotope": "17O", "quadrupole_coupling_size_MHz": 6.44, "highest_NQR_line_MHz": 1.74}, "O2": {"Vzz_1e21_V_per_m2": 11.8, "asymmetry": 0.06, "isotope": "17O", "quadrupole_coupling_size_MHz": 7.28, "highest_NQR_line_MHz": 2.18}, "O3": {"Vzz_1e21_V_per_m2": -13.2, "asymmetry": 0.35, "isotope": "17O", "quadrupole_coupling_size_MHz": 8.19, "highest_NQR_line_MHz": 2.4}, "O4": {"Vzz_1e21_V_per_m2": -14.7, "asymmetry": 0.02, "isotope": "17O", "quadrupole_coupling_size_MHz": 9.1, "highest_NQR_line_MHz": 2.73}, "N1": {"Vzz_1e21_V_per_m2": -3.48, "asymmetry": 0.94, "Vzz_axis": "at 90° to the line to its nearest atom, an H", "isotope": "14N", "quadrupole_coupling_size_MHz": 1.72, "highest_NQR_line_MHz": 1.69}, "N2": {"Vzz_1e21_V_per_m2": 3.44, "asymmetry": 0.87, "Vzz_axis": "at 85° to the line to its nearest atom, an H", "isotope": "14N", "quadrupole_coupling_size_MHz": 1.7, "highest_NQR_line_MHz": 1.65}}}, "structure": {"cell": {"a": 5.523, "b": 9.238, "c": 11.451, "alpha": 67.86, "beta": 77.38, "gamma": 74.19}, "sites": [["C", "2i", 0.0281, 0.1963, 0.082], ["C", "2i", 0.1161, 0.6618, 0.91], ["C", "2i", 0.1799, 0.2568, 0.2178], ["C", "2i", 0.2493, 0.3488, 0.3826], ["C", "2i", 0.2958, 0.8748, 0.5826], ["C", "2i", 0.3308, 0.2469, 0.3105], ["C", "2i", 0.3593, 0.2344, 0.8109], ["C", "2i", 0.3962, 0.3389, 0.4705], ["C", "2i", 0.3751, 0.7725, 0.5119], ["C", "2i", 0.4146, 0.7084, 0.1769], ["C", "2i", 0.4406, 0.866, 0.6706], ["H", "2i", 0.0163, 0.1255, 0.0282], ["H", "2i", 0.0868, 0.5233, 0.8033], ["H", "2i", 0.0716, 0.4356, 0.37], ["H", "2i", 0.0515, 0.7301, 0.223], ["H", "2i", 0.1201, 0.9636, 0.5693], ["H", "2i", 0.2772, 0.5845, 0.9558], ["H", "2i", 0.2618, 0.7803, 0.4425], ["H", "2i", 0.3307, 0.4175, 0.5264], ["H", "2i", 0.3548, 0.0473, 0.1693], ["H", "2i", 0.3747, 0.9468, 0.7246], ["O", "2i", 0.1654, 0.3423, 0.7767], ["O", "2i", 0.1981, 0.7754, 0.2287], ["O", "2i", 0.3765, 0.0885, 0.8393], ["O", "2i", 0.4417, 0.6138, 0.1223], ["N", "2i", 0.0191, 0.6269, 0.8258], ["N", "2i", 0.2094, 0.1483, 0.1612]], "relaxed_in": "r²SCAN+rVV10", "starting_structure": "a measured one from the Crystallography Open Database"}, "ground_state": {"method": "r²SCAN+rVV10", "program": "dft", "energy_above_hull_meV_per_atom": 190, "magnetic_order": "none"}, "notes_on_the_results": {"notes": ["By Löwdin's projections, N1's p orbital along the axis of Vzz holds 1.45 electrons, and the two across it 1.25 each on average; N2's p orbital along the axis of Vzz holds 1.18 electrons, and the two across it 1.39 each on average. These counts move charge from anions to cations, so they compare only between sites with like neighbours, and to about 0.03 electron. In our tests such counts followed large changes of a gradient, but not always those of about 10%.", "Where the asymmetry is near 1, Vzz's sign and axis say little.", "The remaining notes are on the crystal's structure and ground state.", "Its volume ends 7% smaller than in the measured structure from which it began. The calculation leaves out thermal and zero-point expansion."]}, "run_times": {"this_property": ["r²SCAN+rVV10 single point with electric field gradients (54 atoms, 80 k-points): 12 s on 16 vCPUs (AMD EPYC).", "r²SCAN+rVV10 single point (54 atoms, 80 k-points): 17 s on 16 vCPUs (AMD EPYC).", "Together these used 7.7 vCPU-minutes."]}}